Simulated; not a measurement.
{"formula": "WO3", "space_group": "Pnma", "property": "Bader charges", "method": {"name": "r²SCAN, with Bader's analysis of the density", "program": "our DFT code", "known_error": "In our tests on over 100 crystals, our DFT code's and VASP's mean charges of an element differed by 0.01 e in the median, and by about 0.3 e at most, in perchlorates, where our DFT code's match a calculation with all the electrons."}, "notes": ["A Bader charge is not an oxidation state: in a salt it's usually smaller, and in an alloy it also counts how the atoms share the space.", "Our own script averages the atoms' charges, and gives any maximum of the density on a bond between two like atoms of a non-metal or metalloid to those atoms.", "The values leave out spin–orbit coupling.", "The remaining notes are on the crystal's structure and ground state.", "The gap in r²SCAN is typically 20 to 30% too narrow, by our tests.", "With spin–orbit coupling a gap in r²SCAN is usually too narrow, so it needn't be nearer the real one than the gap without."], "caution": "The crystal's structure or ground state is in some doubt; see the notes after the results.", "values": {"mean_charges_e": {"W": 3.25, "O": -1.08}, "mean_basin_volumes_Å3": {"W": 8.6, "O": 14.3}}, "structure": {"cell": {"a": 5.334, "b": 7.464, "c": 5.241}, "sites": [["W", "4a", 0, 0, 0], ["O", "4c", 0.0076, 0.25, 0.0678], ["O", "8d", 0.2207, 0.0341, 0.7195]], "relaxed_in": "r²SCAN", "starting_structure": "a calculated one from the Materials Project"}, "ground_state": {"method": "r²SCAN", "program": "our DFT code", "energy_above_hull_meV_per_atom": 40, "magnetic_order": "none"}, "notes_on_the_results": {"notes": ["The remaining notes are on the crystal's structure and ground state.", "The crystal lies 40 meV per atom above another structure of this formula, a measured one (COD 2106293) in space group P-1."]}, "run_times": {"this_property": ["Our DFT code, r²SCAN single point with Bader charges (16 atoms, 200 k-points): 22 s on 4 vCPUs (AMD EPYC)."]}}